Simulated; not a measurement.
{"formula": "RhIr5", "space_group": "P4/mmm", "property": "orbital make-up of the electronic states", "method": {"name": "r²SCAN, with Löwdin's projections of the states", "program": "our DFT code", "known_error": "In our tests on 61 crystals, our DFT code and VASP agreed within 0.05 eV on a centre and 1 point on a share nine times in ten, but another choice of orbitals often changes a share by 10 to 60% of itself, and typically moves a centre by 0.1 eV, or by 0.3 for an early metal's d and 0.7 for a metal's p."}, "notes": ["Our DFT code projects the states on free atoms' orbitals, made orthogonal by Löwdin's method, and our own script averages over energy, so counts and shares are approximate.", "A shell's centre is the mean energy of the middle 80% of its filled states, over all its element's atoms, and its marks are the means around their 10% and 90% points. Its count includes its share of the bonds, so a formally empty shell has one too.", "Energies are from the Fermi level, and states are counted down to −12 eV. A shell may have gaps between its marks, so its centre is a mean and needn't be a level. Weight in a distant band can pull a mark far out, and the centre too.", "Densities of states are of both spins, and are converged to about 5%, except beside narrow peaks and in dips. Those at the Fermi level are averaged over about 0.1 eV, so beside a steep edge they take in its tail.", "The rest of the states lies in shells that aren't named, such as most elements' outer s, or in no orbital, as between the atoms. Most metals' empty p shells aren't projected on, so their neighbours' counts and shares take in part of that weight.", "These states are calculated without spin–orbit coupling, which would split Ir 5d."], "values": {"filled_shells": {"Rh 4d": {"electrons_per_atom": 8.2, "centre_eV": -3.29, "lower_mark_eV": -6.0, "upper_mark_eV": -0.8}, "Ir 5d": {"electrons_per_atom": 7.8, "centre_eV": -3.97, "lower_mark_eV": -7.0, "upper_mark_eV": -1.0}}, "states_at_the_fermi_level_per_eV_per_atom": 0.9, "mean_states_per_eV_per_atom_in_ranges_from_the_fermi_level": {"−1.5 to 0 eV": 0.92, "−0.3 to 0 eV": 0.89, "0 to 0.3 eV": 1.0, "0 to 1.5 eV": 1.08}, "shares_at_the_fermi_level_percent": {"Ir 5d": 77, "Rh 4d": 18, "the rest": 5}, "states_at_the_fermi_level_per_eV_per_atom_of_its_element": {"Rh 4d": 0.97, "Ir 5d": 0.84}}, "structure": {"cell": {"a": 2.713, "c": 11.511}, "sites": [["Rh", "1a", 0, 0, 0], ["Ir", "1d", 0.5, 0.5, 0.5], ["Ir", "2g", 0, 0, 0.3322], ["Ir", "2h", 0.5, 0.5, 0.167]], "relaxed_in": "r²SCAN", "starting_structure": "a calculated one from the Alexandria database"}, "ground_state": {"method": "r²SCAN", "program": "our DFT code", "energy_above_hull_meV_per_atom": 6, "magnetic_order": "none"}, "notes_on_the_results": {"notes": ["Within 1.5 eV of the Fermi level the density of states, per eV and atom and averaged over about 0.1 eV, is highest (1.46) at +0.70 eV. Within 1.5 eV of the Fermi level it is lowest (0.47) at the upper end of that range."]}, "run_times": {"this_property": ["Our DFT code, r²SCAN single point with density of states (6 atoms, 507 k-points, 3,456-point k-mesh for the density of states): 35 s on 4 vCPUs (AMD EPYC)."]}}